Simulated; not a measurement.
{"formula": "P", "space_group": "R-3m", "property": "surface energy and work function", "of": {"face": "(0 1 -1 5)", "termination": "P, with P at 0.45 Å beneath it as cut"}, "method": {"name": "r²SCAN+rVV10 on a slab", "program": "dft", "known_error": "In our r²SCAN tests, work functions were 0.2 eV too low on average and up to 0.7 (37 faces of 16 crystals), and five elements' mean surface energies within 21% of measurement; compounds' are untested."}, "notes": ["The surface stress is rough: in our test on one face of a metal, it went from 0.8 to 1.9 N/m with the mesh and the thickness.", "Layers, chains or molecules can stay where the learned potential left them, with forces under the limit, so the outer atoms' moves are unsure.", "The cut breaks 4.9 P–P (2.30 Å) bonds per nm², besides 19.8 P–P (2.76 Å) contacts, for the two new faces together.", "The slab is bare and stoichiometric. A learned potential (PET-OMat) chose its cut and starting positions, from which r²SCAN+rVV10 relaxed it. A reconstruction may have been missed, and no other thickness was tried."], "structure": {"cell": {"a": 3.461, "c": 9.131}, "sites": [["P", "6c", 0, 0, 0.2292]], "relaxed_in": "r²SCAN+rVV10", "starting_structure": "a calculated one from the Materials Project", "slab": {"atoms": 20, "thickness_A": 15.6, "surface_cell": {"a": 3.46, "b": 6.1, "gamma": 73.5}}}, "values": {"surface_energy_J_per_m2": 0.39, "work_function_eV": 4.68, "tensile_surface_stress_averaged_over_directions_N_per_m": -0.4, "outer_atoms_move_out_from_slab_middle_A": {"P": -0.07}}, "measured": ["Measured on P (orthorhombic black phosphorus, Cmce): work function 4.11 eV (UPS).", "Measured on P (black phosphorus, Cmce): work function 4.03 eV (bulk, before Cs2CO3 deposition, in situ UPS)."], "ground_state": {"method": "r²SCAN+rVV10", "program": "dft", "energy_above_hull_meV_per_atom": 59, "magnetic_order": "none"}, "notes_on_the_results": {"notes": ["The remaining notes are on the crystal's structure and ground state.", "The crystal lies 59 meV per atom above another structure of this formula, in space group P2/c."]}, "run_times": {"this_property": ["The learned potential PET-OMat, first guess at the structure, which DFT may not use (2 atoms): 10 s on 4 vCPUs (AMD EPYC).", "The learned potential PET-OMat, screening and relaxations of candidate slabs, 2 runs (at most 112 atoms): 35 s (1 face) and 57 s (12 faces) on 16 vCPUs (AMD EPYC).", "r²SCAN+rVV10 relaxation in a fixed cell, 2 runs (cell with vacuum): 6 s (10 atoms, 121 k-points, 5 steps) and 29 s (20 atoms, 66 k-points, 12 steps) on 16 vCPUs.", "r²SCAN+rVV10 single point, 3 runs: from 11 s (10 atoms, 256 k-points, cell with vacuum) to 22 s (2 atoms, 6,048 k-points) on 4 vCPUs (AMD EPYC), summing to 46 s.", "r²SCAN+rVV10 single point (20 atoms, 144 k-points, cell with vacuum): 10 s on 16 vCPUs (AMD EPYC).", "Together these used 40 vCPU-minutes.", "These runs were for 2 cuts of its faces together."]}}